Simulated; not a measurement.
{"formula": "TaCo2", "space_group": "Fd-3m", "property": "relaxed structure and ground state", "method": {"name": "PBE+D3", "program": "dft", "in_general": "The crystal is relaxed with density functional theory in a plane-wave PAW code, using PBE+D3, with spin. That is PBE, a GGA functional, with the D3(BJ) correction for dispersion forces. DFT starts from a learned potential's guess (PET-MAD or PET-OMat) where that lies near the starting structure, and from the starting structure too where the guess goes far. A few collinear magnetic orders are tried wherever a moment survives, and the relaxation keeps the starting symmetry unless such an order lowers it. All this is at 0 K, for perfectly ordered crystals, without zero-point energy, spin–orbit coupling or a Hubbard U."}, "caution": "Some of these results are doubtful; see the notes after them.", "values": {"volume_Å3_per_atom": 12.33, "density_g_per_cm3": 13.41, "formation_energy_eV_per_atom": -0.254, "band_gap_eV": 0.0, "magnetic_order": "ferromagnetic", "net_spin_moment_μB_per_formula_unit": 0.6, "largest_atomic_spin_moment_μB": 0.33}, "structure": {"origin_choice": 2, "cell": {"a": 6.664}, "sites": [["Ta", "8a", 0.125, 0.125, 0.125], ["Co", "16d", 0.5, 0.5, 0.5]], "relaxed_in": "PBE+D3", "starting_structure": "a measured one from the Crystallography Open Database", "before_relaxation": {"space_group": "Fd-3m", "origin_choice": 2, "cell": {"a": 6.71}, "sites": [["Ta", "8a", 0.125, 0.125, 0.125], ["Co", "16d", 0.5, 0.5, 0.5]]}}, "measured": ["Measured at an unlisted temperature: a = 6.710 Å (Dopovidi Akademii Nauk Ukrains'koi RSR, Seriya A: Fiziko-Tekhnichni ta Matematichni Nauki, page 852, 1971; COD 1525074). The relaxed volume is 2.0% smaller."], "notes_on_the_results": {"notes": ["Relaxed TaCo₂: space group Fd-3m, 6 atoms in the primitive cell, 12.33 Å³ per atom, 13.41 g/cm³", "Neighbours: Ta has 12 Co at 2.76 Å and 4 Ta at 2.89 Å. Co has 6 Co at 2.36 Å and 6 Ta at 2.76 Å [icosahedron].", "Formation energy: −0.254 eV per atom, from bcc Ta (space group Im-3m) and ferromagnetic hcp Co (space group P6_3/mmc).", "Magnetism: undecided, since the lowest states are too close to rank with confidence. One has no moments, and the results here are for another, which is ferromagnetic, with a net moment of 0.60 μB per formula unit (μ₀M = 0.188 T). The moments within atomic spheres, whose radii are about 0.4 of each atom's shortest bond and so grow with it, are Ta −0.04, Co 0.33 μB. DFT often gives a metal weak moments that the real one lacks, so these may not be real.", "This is the lowest state found from seven collinear starts. On the structure relaxed from parallel spins, rougher runs with fewer k-points give the states these energies in meV per Co: parallel, 0; no moments, +4.6. With the full k-points, and relaxed only where that promised a gain, the best other state lies 3.5 meV per Co higher.", "Band gap (PBE+D3): none, so it is a metal. The density of states at the Fermi level, averaged over about 0.1 eV, is 1.32 per eV per atom. Its spin polarisation is 29%, in favour of the minority spin."]}, "run_times": {"this_calculation": ["PBE+D3 single point, 7 runs: from 5 s (6 atoms, 432 k-points, light settings) to 26 s (12 atoms, 216 k-points, spin-polarised, light settings) on 4 vCPUs (Intel Xeon), summing to 77 s.", "PBE+D3 relaxation, 2 runs (6 atoms, 8×8×8 k-mesh, spin-polarised, 5 steps): 15 to 18 s each on 4 vCPUs (Intel Xeon).", "PBE+D3 single point, 4 runs (spin-polarised, light settings): from 11 s (6 atoms, 432 k-points) to 2.3 min (12 atoms, 216 k-points) on 4 vCPUs (Intel Xeon), summing to 4.5 min.", "PBE+D3 single point, 2 runs (spin-polarised, light settings): 22 s (6 atoms, 432 k-points) and 85 s (12 atoms, 216 k-points) on 16 vCPUs (AMD EPYC).", "PBE+D3 single point with band energies (6 atoms, 11×11×11 k-mesh, bands at 108 k-points, spin-polarised): 8 s on 4 vCPUs (AMD EPYC).", "s-dftd3, D3 dispersion energies at several volumes (6 atoms): 1 s on 4 vCPUs (AMD EPYC).", "Together these used 54 vCPU-minutes."]}}